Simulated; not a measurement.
{"formula": "Sr4Nb2O9", "space_group": "C2/c", "property": "point defect", "of": {"defect": "O vacancy", "site_is_one_of": [["O", "8f", 0.127, 0.1521, 0.3947], ["O", "8f", 0.1317, 0.0016, 0.8588], ["O", "8f", 0.0907, 0.075, 0.6094], ["O", "8f", 0.1291, 0.1641, 0.8657], ["O", "8f", 0.2187, 0.312, 0.83], ["O", "8f", 0.1037, 0.4301, 0.5699], ["O", "8f", 0.0812, 0.2922, 0.0234], ["O", "8f", 0.1622, 0.3509, 0.3431], ["O", "8f", 0.1762, 0.4904, 0.8685]]}, "method": {"name": "r²SCAN supercell at one k-point, searched from several starting structures in PBEsol, corrected for its size, and set against HSE06's band edges", "program": "VASP 6.6.1, with our DFT code for the band edges and the permittivity, and pydefect 0.10.1 for the correction", "known_error": "Seven anion vacancies' levels were 0.6 eV from measured ones on average; formation energies were 0.5 eV off for Schottky and Frenkel pairs, nearly all in halides, and a like calculation of neutral oxygen vacancies was 0.8 eV off."}, "notes": ["The remaining notes are on the crystal's structure and ground state.", "In a wide-gap oxide of Ti, V, Nb, Ta, Mo or W, the gap in r²SCAN is typically 0 to 15% below the measured edge of absorption, by our tests."], "caution": "Some of these results are doubtful; see the notes after them.", "structure": {"cell": {"a": 10.271, "b": 17.727, "c": 10.079, "beta": 110.1}, "sites": [["Sr", "4e", 0, 0.2536, 0.25], ["Sr", "4e", 0, 0.6078, 0.25], ["Sr", "8f", 0.1242, 0.2263, 0.6272], ["Sr", "8f", 0.1143, 0.0802, 0.1315], ["Sr", "8f", 0.1373, 0.4257, 0.1251], ["Nb", "4c", 0.25, 0.25, 0], ["Nb", "4e", 0, 0.922, 0.25], ["Nb", "8f", 0.2593, 0.0779, 0.5114], ["O", "8f", 0.127, 0.1521, 0.3947], ["O", "8f", 0.1317, 0.0016, 0.8588], ["O", "8f", 0.0907, 0.075, 0.6094], ["O", "8f", 0.1291, 0.1641, 0.8657], ["O", "8f", 0.2187, 0.312, 0.83], ["O", "8f", 0.1037, 0.4301, 0.5699], ["O", "8f", 0.0812, 0.2922, 0.0234], ["O", "8f", 0.1622, 0.3509, 0.3431], ["O", "8f", 0.1762, 0.4904, 0.8685]], "relaxed_in": "r²SCAN", "starting_structure": "a calculated one from the Materials Project"}, "values": {"stable_charges": null, "transition_levels": null, "formation_energy_with_fermi_level_at_valence_band_top_eV": null, "formation_energy_with_fermi_level_in_mid_gap_eV": null}, "ground_state": {"method": "r²SCAN", "program": "our DFT code", "energy_above_hull_meV_per_atom": 6, "magnetic_order": "none"}, "notes_on_the_results": {"notes": ["By its imaginary polar vibration the perfect crystal would distort at 0 K, and these numbers are for the undistorted form.", "Charges from +2 to 0 were calculated, in a supercell of 60 atoms whose images lie 10.1 Å apart. There, at one mean-value k-point, away from Γ, VASP relaxed seven defect structures with PBEsol, and then, with r²SCAN, the best at each charge that the defect held. A relaxation stops, often at its first step in the second functional, once it is predicted to gain under 4 meV more in the first or 8 meV in the second, and that gain is counted. One that runs out of steps may have up to 50 meV left. The size correction (after Kumagai and Oba) uses a static permittivity taken as 53 to over 200 by axis. In our DFT code's perturbation theory with r²SCAN a polar vibration is imaginary, at 82i cm⁻¹, so the crystal has no static permittivity of its own, and that vibration is taken as real and very soft. Of the nine sites that O has, only three were calculated.", "The band edges are HSE06's, by our DFT code, 4.4 eV apart. Aligned by the mean electrostatic potential, HSE06's valence-band top lies 0.73 eV below r²SCAN's, and its conduction-band bottom 0.32 eV above r²SCAN's, whose gap is 3.37 eV with the supercell's settings. Unless it is said below, a deep level stays put while those edges move, so its depth changes by that edge's shift.", "The defect's levels aren't settled, since the perfect crystal itself gains by the distortion that the defect sets off.", "What follows is what came out all the same, and none of it is settled. Started from the distortion around one of the defect's states, the perfect supercell falls by 0.26 eV in PBEsol, and each state's energy may hold a gain of that kind. As the Fermi level rises through the gap, the defect's charge goes from +2 to +1, then 0. (+2/+1) lies 3.44 eV above the valence-band top and 0.97 eV below the conduction-band bottom: its electron traps itself on a single Nb (one with 5 O neighbours). That comes from the closed shell's own orbital, counted from the band edge, which avoids the self-interaction that spreads such a carrier. This level moves with that edge, so HSE06's shift is no part of its depth. (+1/0) isn't settled: at a charge of 0, a further electron may well be held like the one before it, but this method can't show by how much. It isn't known whether the defect can turn negative.", "At a charge of +2, its nearest Nb (at first 1.98 Å away) moves about 0.25 Å outwards. At a charge of +1 the defect has the trapped electron. 71% of its orbital is on one Nb, with 8% on one O nearby. The Nb's 5 bonds to O, of 1.86 to 2.19 Å, change by between −0.01 and +0.16 Å.", "Formation energy, not settled: −2.36 eV with the Fermi level in mid-gap (−6.78 eV at the valence-band top and 1.07 eV or less at the conduction-band bottom), under the conditions of growth that favour the defect most, with a chemical potential, counted from the element at 0 K, of −4.53 eV for O, in equilibrium with solid Sr₆Nb₂O₁₁ from Alexandria, solid Sr₅Nb₄O₁₅ from the Materials Project and solid Sr₇Nb₆O₂₁ from the Materials Project. Under the conditions that favour it least, it costs 3.43 eV more. Where the energy is below zero, the defect would form until it had moved the Fermi level. These energies put the crystal 1 meV per atom above its competing phases of other formulas, which is within the functional's error, so it is taken as level with them, which narrows the chemical potentials' range or fixes them.", "At a charge of +1 the defect can capture a hole from the valence-band top, which frees 3.44 eV. Its luminescence isn't settled, since its levels aren't, so these numbers are only for information. The atoms then move, by 8.0 amu^½ Å in mass-weighted distance, and give 0.81 eV to phonons, so the emission peaks at 2.63 eV. Of that relaxation, 0.49 eV is the correction for the cell's size, mostly for the ions' polarisation beyond it. The motion and its forces are only those within the cell. By the forces that set off that motion, the phonons' mean energy is 92 meV, and so the Huang–Rhys factor is 8.8. That makes the band 0.64 eV wide at half its height in the cold, and 0.66 eV at 300 K. The two states' parabolas cross 2.1 eV up, which is the classical barrier to capture without light. Any error in HSE06's gap passes into these energies.", "It didn't settle on every site, so a lower one may have been missed.", "The remaining notes are on the crystal's structure and ground state.", "The crystal's relaxation moved far from the starting structure.", "The crystal lies 6 meV per atom above another structure of this formula, one from the Materials Project in space group P6_3/m."]}, "run_times": {"this_property": ["Our DFT code, r²SCAN single point (60 atoms, 18 k-points): 12 s on 16 vCPUs (AMD EPYC).", "Our DFT code, HSE06 single point with band energies (60 atoms, 8 k-points, bands at 3 k-points): 8.5 min on 32 vCPUs (Intel Xeon).", "Our DFT code, r²SCAN single point with band energies (60 atoms, 3×3×3 k-mesh, bands at 4 k-points): 41 s on 16 vCPUs (Intel Xeon).", "Our DFT code, r²SCAN DFPT Γ-point phonons, permittivity and Born charges with their ground state (60 atoms, 18 k-points, further k-points of its own for the field's response): 16 min on 16 vCPUs (Intel Xeon).", "pydefect, finite-size charge corrections, 9 runs: 2 to 4 s each on 4 vCPUs, summing to 24 s.", "Its runs, timed or not, include those on the perfect crystal, and any on an element, but not those behind its hull of competing phases."]}}